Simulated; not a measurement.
{"formula": "ZrTiMoPd", "space_group": "F-43m", "property": "optical response and colour of a metal", "method": {"name": "r²SCAN", "program": "dft", "known_error": "In our tests on 21 metals, its reflectance near 633 nm missed the measured one by 4 percentage points in the median, but by 19 to 28 in copper, TiN and AuAl₂, and in an earlier test by 38 in VN."}, "notes": ["The spectrum is that of independent particles, without local fields or spin–orbit coupling. The free electrons' damping isn't calculated, but taken as 0.1 eV. The transitions between bands are smeared by 0.1 eV, and their lifetimes, which would smooth peaks and dips, are left out.", "A reflectance is a flat surface's at normal incidence, and the colour is that of its mirror reflection in daylight. They and ε are means over polarisations. The film is free-standing and has that mean ε, and the sunlight is AM1.5G. The sphere is far smaller than the wavelength, and a value for a range is a mean over photon energy. The dip is the lowest clear local minimum from 390 to 750 nm, and its place is only rough.", "The lowest plasmon is taken as the first energy at which ε₁ rises through zero with an ε₂ under 2, or under 5 if that zero is sharp. The strongest peak of energy loss can lie far higher. Over 8 eV ε₁ often grazes zero, so the plasmon can be many eV wide, and another zero could have counted. Its energy hasn't been tested against measurement."], "values": {"unscreened_plasma_energy_of_free_electrons_eV": 3.47, "lowest_plasmon_eV": 12.91, "interband_onset_eV": null, "reflectance_percent": {"450 nm": 62, "550 nm": 53, "633 nm": 61, "650 nm": 62}, "permittivity_at_633_nm": {"ε1": -4.7, "ε2": 25}, "dip_in_reflectance": {"wavelength_nm": 530, "reflectance_percent": 52}, "interband_ε2": {"0.5 eV": 84, "0.75 eV": 74, "1 eV": 68, "1.25 eV": 53, "1.5 eV": 40, "2 eV": 24, "3 eV": 20, "5 eV": 12}, "plasmonic_quality_−ε1/ε2_at_633_nm": 0.19, "colour_CIELAB": {"L*": 79, "a*": 7, "b*": -6, "C*": 9}, "sunlight_absorbed_by_an_opaque_piece_percent": 35, "daylight_through_a_10_nm_film_percent": 19, "absorption_of_a_small_sphere_in_water_um2_per_um3": {"400 to 700 nm": 10, "700 to 1350 nm": 3.2}, "mean_interband_ε2_from_800_to_2500_nm": 63}, "structure": {"cell": {"a": 6.463}, "sites": [["Zr", "4a", 0, 0, 0], ["Ti", "4b", 0.5, 0.5, 0.5], ["Mo", "4c", 0.25, 0.25, 0.25], ["Pd", "4d", 0.75, 0.75, 0.75]], "relaxed_in": "r²SCAN", "starting_structure": "a calculated one from the Alexandria database"}, "ground_state": {"method": "r²SCAN", "program": "dft", "energy_above_hull_meV_per_atom": 81, "magnetic_order": "none"}, "notes_on_the_results": {"notes": ["The mean ε₁ first rises through zero at 0.49 eV, but with an ε₂ of 96 that is too damped to count as a plasmon. The lowest zero that is sharp, or has little loss, is the plasmon at 12.91 eV.", "Up to 8 eV, the mean ε₂ of the transitions between bands has local peaks of 30 at 2.6 eV and 12 at 5.1 eV. It is already over 1 at 0.3 eV, the lowest energy that is looked at, so no onset is given. A clear window, in which it stays under 1 just above the plasmon, is looked for only where the plasmon lies under 5 eV.", "Between 0.5 and 5 eV, a small sphere of it in water absorbs with its most prominent peak at 4.72 eV, where its cross-section for each volume is 54 μm² per μm³ and ε is −2.9 + 9.4i. The sphere's plasmon needs ε₁ near −3.5 and a small ε₂."]}, "run_times": {"this_property": ["r²SCAN single point with independent-particle optics (4 atoms, 1,024 k-points, 71 bands, k·p interpolation between the k-points): 34 s on 4 vCPUs (Intel Xeon)."]}}